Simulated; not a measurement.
{"formula": "VMo5Ge2", "space_group": "P-4m2", "property": "relaxed structure and formation energy", "method": {"name": "r²SCAN", "program": "dft", "known_error": "On alloys and other crystals with few anions or none in our tests, it missed measured formation enthalpies by 0.05 eV per atom and volumes by 1.5% on average. Its competing phases and elements may have used any of our builds. Put on one zero, their energies agreed within 0.13 meV per atom in nine of ten, but about one magnetic run in fifty ended in another state."}, "notes": ["A learned potential took the relaxation's first steps, and DFT finished it. No distortion of lower symmetry was looked for, except any that an order of spins or orbitals brings, so the crystal may be unstable against one.", "The hull is built from a list of measured and predicted phases of these elements, in the same method. Most of those were relaxed by a learned potential and then loosely by DFT, which in a few left the potential's cell as it was.", "In our tests the cohesive energies of 22 transition metals missed by 0.4 eV per atom on average, and a compound carries its elements' errors in proportion.", "The states at the Fermi level are averaged over about 0.1 eV.", "A label such as Mo1 counts that element's sites, in the structure's order.", "The formation energy is relative to bcc V, bcc Mo and diamond Ge.", "Our list of phases has no other structure of this formula, so none was compared."], "values": {"formation_energy_eV_per_atom": -0.232, "energy_above_hull_meV_per_atom": 0, "cohesive_energy_eV_per_atom": 5.3, "band_gap_eV": 0.0, "states_at_fermi_level_per_eV_per_atom": 0.51, "unenhanced_sommerfeld_coefficient_mJ_per_K2_per_mol_of_atoms": 1.21, "density_g_per_cm3": 9.53, "volume_Å3_per_atom": 14.72, "magnetic_order": "none", "dimensions_of_bonding": 3, "is_polar": false, "nearest_neighbours_Å": {"V–Mo": 2.43, "Mo–Mo": 2.46, "Mo–Ge": 2.7}, "neighbours": {"V": "10 Mo (2 at 2.43 and 8 at 3.01 Å, the nearest two 180° apart) and 4 Ge at 2.74 Å", "Mo1": "2 V at 2.43 Å (180° apart), 4 Ge at 2.76 Å and 8 Mo at 3.01 Å", "Mo2": "8 Mo (2 at 2.46 to 2.47 and 6 at 2.98 to 3.01 Å), 4 Ge (1 at 2.70, 1 at 2.74 and 2 at 2.75 Å) and 2 V at 3.01 Å", "Ge": "10 Mo at 2.70 to 2.76 Å and 2 V at 2.74 Å [icosahedron]"}, "lowest_mixture_of_other_formulas": [{"formula": "Mo3Ge", "space_group": "Pm-3n", "share_of_atoms": 0.667, "formation_energy_eV_per_atom": -0.155, "structure_is_from": "the Materials Project"}, {"formula": "V3Mo3Ge2", "space_group": "R32", "share_of_atoms": 0.333, "formation_energy_eV_per_atom": -0.36, "structure_is_by_analogy": true}], "energy_above_that_mixture_meV_per_atom": -8}, "structure": {"cell": {"a": 4.926, "c": 4.851}, "sites": [["V", "1a", 0, 0, 0], ["Mo", "1d", 0, 0, 0.5], ["Mo", "4k", 0.2496, 0.5, 0.2504], ["Ge", "2g", 0, 0.5, 0.7548]], "relaxed_in": "r²SCAN", "before_relaxation": {"source": "a guess, made by putting other elements into another crystal's structure, and relaxing or resizing it with learned potentials", "space_group": "P-4m2", "cell": {"a": 4.929, "c": 4.855}, "sites": [["V", "1a", 0, 0, 0], ["Mo", "1d", 0, 0, 0.5], ["Mo", "4k", 0.2495, 0.5, 0.2513], ["Ge", "2g", 0, 0.5, 0.7556]]}}, "notes_on_the_results": {"notes": ["The relaxed crystal is itself among the listed phases, one built by analogy with a form of VMo₅Si₂.", "No lower state came from starting with parallel or opposed spins."]}, "run_times": {"relaxation_and_ground_state": ["The learned potential PET-OMat, first guess at the structure, which DFT may not use (8 atoms): 9 s on 4 vCPUs (AMD EPYC).", "r²SCAN single point, 10 runs: from 8 s (8 atoms, 250 k-points, light settings) to 40 s (16 atoms, 144 k-points, spin-polarised, light settings) on 4 vCPUs (AMD EPYC), summing to 3.2 min.", "r²SCAN single point (16 atoms, 144 k-points, spin-polarised, light settings): 18 s on 16 vCPUs (AMD EPYC).", "r²SCAN relaxation (8 atoms, 320 k-points, 5 steps): 18 s on 4 vCPUs (AMD EPYC).", "r²SCAN single point with band energies (8 atoms, 360 k-points, bands at 193 k-points): 21 s on 4 vCPUs (AMD EPYC).", "Together these used 21 vCPU-minutes."]}}